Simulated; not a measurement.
{"formula": "Cu2InBSe4", "space_group": "I-4", "property": "electric field gradients and quadrupole couplings", "method": {"name": "r²SCAN", "program": "dft", "known_error": "In our tests on 74 crystals, 83 quadrupole couplings of various elements lay typically 10% from the measured ones, and within 25% four times in five, though small ones can be far off."}, "notes": ["The gradients are for atoms at rest. Vzz is the tensor's principal value of largest size. A coupling is the size of eQVzz/h, for the isotope's tabulated quadrupole moment Q (Stone, IAEA, INDC(NDS)-0833, 2021). A site's number counts its element's sites in the structure's order.", "Spin–orbit coupling is left out, which can move the gradients at and beside In. In our tests it moved some heavy elements' by next to nothing, and Bi's in Bi₂Se₃ by over half.", "The remaining notes are on the crystal's structure and ground state.", "r²SCAN puts Cu's and Ag's filled d levels too high, so such a compound's gap is typically 0.6 to 1.1 eV too narrow, and can close."], "caution": "Some of these results are doubtful; see the notes after them.", "structure": {"cell": {"a": 5.515, "c": 10.827}, "sites": [["Cu", "2a", 0, 0, 0], ["Cu", "2c", 0, 0.5, 0.25], ["In", "2b", 0, 0, 0.5], ["B", "2d", 0, 0.5, 0.75], ["Se", "8g", 0.2059, 0.2615, 0.8579]], "relaxed_in": "r²SCAN", "starting_structure": "a calculated one from the Open Quantum Materials Database"}, "values": {"sites": {"Cu1": {"Vzz_1e21_V_per_m2": -1.11, "asymmetry": 0.0, "Vzz_axis": "along c", "isotope": "63Cu", "quadrupole_coupling_size_MHz": 5.93, "highest_NQR_line_MHz": 2.96}, "Cu2": {"Vzz_1e21_V_per_m2": 4.09, "asymmetry": 0.0, "Vzz_axis": "along c", "isotope": "63Cu", "quadrupole_coupling_size_MHz": 21.7, "highest_NQR_line_MHz": 10.9}, "In": {"Vzz_1e21_V_per_m2": -3.02, "asymmetry": 0.0, "isotope": "115In", "quadrupole_coupling_size_MHz": 56.5, "highest_NQR_line_MHz": 9.41}, "B": {"Vzz_1e21_V_per_m2": 0.008, "asymmetry": 0.0, "isotope": "11B", "quadrupole_coupling_size_MHz": 0.0083, "highest_NQR_line_MHz": 0.0042}, "Se": {"Vzz_1e21_V_per_m2": 19.9, "asymmetry": 0.88}}}, "ground_state": {"method": "r²SCAN", "program": "dft", "energy_above_hull_meV_per_atom": 51, "magnetic_order": "none"}, "notes_on_the_results": {"notes": ["By Löwdin's projections, Cu1's d orbitals hold 9.83 electrons, and dxy + dx²−y² − (dxz + dyz)/2 − dz² is +0.02, with z along the axis of Vzz; Cu2's d orbitals hold 9.85 electrons, and dxy + dx²−y² − (dxz + dyz)/2 − dz² is −0.01, with z along the axis of Vzz. These counts move charge from anions to cations, so they compare only between sites with like neighbours, and to about 0.03 electron. A positive imbalance makes Vzz more positive, but uneven p orbitals, which aren't counted, often outweigh it.", "Where the asymmetry is near 1, Vzz's sign and axis say little."]}, "run_times": {"this_property": ["r²SCAN single point with electric field gradients (8 atoms, 245 k-points): 18 s on 4 vCPUs (AMD EPYC).", "r²SCAN single point (8 atoms, 245 k-points): 21 s on 4 vCPUs (AMD EPYC).", "Together these used 2.6 vCPU-minutes."]}}